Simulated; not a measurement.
{"reaction": "Hf(OMe)4(PMe3) → Hf(OMe)4 + PMe3", "what": "Loss of PMe3 from tetramethoxo(trimethylphosphine)hafnium as a neutral molecule, in the gas", "ligands": {"OMe": "methoxo", "PMe3": "trimethylphosphine"}, "about": "Each species is calculated as one uncharged molecule in vacuum, in its lowest form found, whatever its form in a real solid, liquid or vapour. Molecules are chosen to fill series, and some have never been made.", "series": ["Loss of PMe3 from M(OMe)4(PMe3) as a neutral molecule, in the gas", "Loss of L from Hf(OMe)4L as a neutral molecule, in the gas", "Loss of PMe3 from Hf(PMe3)Z4 as a neutral molecule, in the gas"], "method": {"program": "The DFT code, in Gaussian basis sets, with all electrons and scalar relativity (X2C).", "structures": "Shapes, conformers and spins were searched with the learned potential OrbMol-v2. The lowest few of each spin were then relaxed in PBE0-D3(BJ), which also gave the harmonic vibrations. That used x2c-TZVPPall on C and H, and the energies' basis on other atoms.", "energies": "Single points on those structures, each with a search for lower electronic states, in x2c-TZVPPall (quadruple zeta from K on) with added diffuse functions, and with no counterpoise correction. Open shells are unrestricted, and so is a singlet where that lowers it. Each species has the spin that is lowest in ωB97M-V, which is the main method. ωB97M(2) is a double hybrid.", "CCSD(T)": "On restricted Hartree–Fock orbitals, in x2c-TZVPPall, plus MP2's change on going to x2c-QZVPPall with added diffuse functions. Hf to Hg instead have cc-pwCVTZ-PP and cc-pwCVQZ-PP, with core potentials. The valence is correlated, with any shells just under it, and the rest is frozen. It isn't extrapolated to a complete basis.", "thermal_terms": "An ideal gas at 1 bar, of rigid rotors with PBE0-D3(BJ)'s unscaled harmonic vibrations. The entropy of modes under about 100 cm⁻¹ is damped by Grimme's formula. Only one conformer counts, so entropies and free energies of floppy molecules are rough. All the methods share these terms, and the spin–orbit shift.", "charges_and_bond_orders": "Intrinsic charges and spin populations come from the DFT code's own form of intrinsic atomic orbitals, and bond orders are Wiberg–Mayer indices in similar orbitals.", "spin_orbit_coupling": "Its shift is that of self-consistent two-component PBE0, in a triple-zeta basis with spin–orbit core potentials on heavy atoms. A light degenerate radical has its first-order lowering instead, and a free F, Cl or Br atom has its hydride's shift plus that lowering (an atom's from the DFT code's built-in PBE atom)."}, "check_against_measurements": "This reaction counts as unchecked, as the check had too few cases like it. On 25 measured binding enthalpies of neutral ligands (mostly CO on transition metals, and amines and ethers on group 13), ωB97M-V is off by a mean of 13 kJ/mol (12%), and misses the marks that were set beforehand.", "check_of_the_search": "Of 139 random reactions that were searched again, with 2.5 times the effort and other random starts, 0 of 263 species and 2 of 32 saddles came out over 4 kJ/mol lower. The largest fall in a barrier was 41 kJ/mol (13%). The reaction enthalpies moved by a mean of 0.1 kJ/mol (0.04%). That leaves out 1 whose repeat hadn't ended.", "products_less_reactants": {"enthalpy_at_298_K_kJ_per_mol": {"ωB97M-V": 47.2, "PBE0-D3(BJ)": 51.1, "r²SCAN-D4": 49.6, "ωB97M(2)": 49.3, "CCSD(T)": 45.1}, "agreement": "The 5 values agree on its sign. They span 6 kJ/mol, or 13% of ωB97M-V's.", "its_parts_kJ_per_mol": {"ωB97M-V electronic energy": 51.3, "spin–orbit shift": 0.0, "PBE0-D3(BJ) zero-point energy": -2.3, "heating to 298 K": -1.8}, "PBE0-D3(BJ)_entropy_at_298_K_J_per_mol_K": 143, "ωB97M-V_Gibbs_energy_at_1_bar_kJ_per_mol": {"298 K": 5, "500 K": -27, "700 K": -57}, "D3(BJ)_dispersion's_part_of_PBE0's_value_kJ_per_mol": 25.3}, "the_broken_bond_in_PBE0-D3(BJ)": {"ligand": "PMe3", "distances_Å": {"Hf–P": 2.836}, "bond_order": 0.34, "relaxed_force_constant_N_per_m": 55, "ligand's_intrinsic_charge_e": 0.22, "ligand's_Bader_charge_e": 0.11, "electronic_energy_to_part_the_unrelaxed_fragments_kJ_per_mol": 95, "their_relaxation_afterwards_kJ_per_mol": {"the rest": -35, "the ligand": -5}}, "ceilings_on_the_rate": {"method": "A rough ceiling, as no path was searched: the equilibrium constant, times the rate at which the two products would rejoin if every collision of hard spheres 5 Å across did so, and at most kT/h. A barrier to rejoining, a change of spin or the need to line up makes the real rate lower, perhaps by powers of ten. It's the forward rate alone, in the high-pressure limit, so a small molecule at a reactor's pressure can be far slower, and a surface far faster. The rates aren't checked against measurements, and an error of 10 kJ/mol changes one 8-fold at 300 °C. The methods share their entropies, whose error can be tenfold too, and isn't in the spread.", "200 °C": {"log10_of_the_rate_per_s": {"ωB97M-V": 12.2, "PBE0-D3(BJ)": 11.7, "r²SCAN-D4": 11.9, "ωB97M(2)": 11.9, "CCSD(T)": 12.4}, "spread_across_methods_in_powers_of_ten": 0.7, "in_ωB97M-V": {"set_by": "the products' parting", "ΔH_kJ_per_mol": 44, "log10_of_the_prefactor_of_exp(−ΔH/RT)_per_s": 17.1}}, "300 °C": {"log10_of_the_rate_per_s": {"ωB97M-V": 13.1, "PBE0-D3(BJ)": 12.7, "r²SCAN-D4": 12.9, "ωB97M(2)": 12.9, "CCSD(T)": 13.1}, "spread_across_methods_in_powers_of_ten": 0.3, "at the cap that kT/h sets": ["ωB97M-V", "CCSD(T)"]}, "400 °C": "In every method it's at the cap that kT/h sets, 10^13.1 per s, so the energies don't limit it."}, "species": [{"species": "Hf(OMe)4(PMe3)", "name": "tetramethoxo(trimethylphosphine)hafnium", "formula": "C7H21HfO4P", "spin": "singlet", "starts_relaxed": {"by the learned potential": 56, "by DFT, until clearly higher": 3}, "in_PBE0-D3(BJ)": {"bonds_to_the_centre": [{"ligand": "OMe", "count": 1, "distances_Å": {"Hf–O": 1.938}, "bond_order": 0.92, "relaxed_force_constant_N_per_m": 334, "ligand's_intrinsic_charge_e": -0.42}, {"ligand": "OMe", "count": 2, "distances_Å": {"Hf–O": 1.966}, "bond_order": 0.85, "relaxed_force_constant_N_per_m": 247, "ligand's_intrinsic_charge_e": -0.46}, {"ligand": "OMe", "count": 1, "distances_Å": {"Hf–O": 1.926}, "bond_order": 0.95, "relaxed_force_constant_N_per_m": 369, "ligand's_intrinsic_charge_e": -0.38}, {"ligand": "PMe3", "count": 1, "distances_Å": {"Hf–P": 2.836}, "bond_order": 0.34, "relaxed_force_constant_N_per_m": 55, "ligand's_intrinsic_charge_e": 0.22}], "angles_degrees": {"O–Hf–O": [99, 103, 116, 117], "O–Hf–P": [77, 85, 172]}, "centre's_charge_e": {"intrinsic": 1.49, "Bader": 2.66}, "dipole_moment_D": 2.59, "highest_filled_level_eV": -6.65, "orbital_gap_eV": 6.33, "zero_point_energy_kJ_per_mol": 730.9, "entropy_at_298_K_J_per_mol_K": 702, "strongest_harmonic_infrared_bands_[cm⁻¹,km/mol]": [[1168, 392], [1193, 406], [1225, 697], [1260, 249], [2982, 405]], "atoms_Å": "Hf 0.000 0.000 0.000; C 1.153 -1.582 2.653; O 0.736 -1.054 1.450; H 0.783 -2.606 2.785; H 2.248 -1.612 2.714; H 0.790 -0.988 3.503; C -2.976 -0.393 -1.036; O -1.957 0.026 -0.191; H -3.672 -1.055 -0.507; H -3.551 0.463 -1.409; H -2.588 -0.940 -1.905; C 1.682 2.269 -1.461; O 0.937 1.666 -0.456; H 1.831 1.599 -2.317; H 1.182 3.174 -1.827; H 2.671 2.563 -1.089; C 0.828 -1.896 -2.572; O 0.440 -1.038 -1.562; H 1.526 -1.404 -3.260; H 1.325 -2.785 -2.166; H -0.036 -2.232 -3.157; C -1.680 3.205 1.325; P -0.823 1.774 2.054; C 0.464 2.556 3.082; C -2.025 1.166 3.282; H -0.999 3.701 0.633; H -2.538 2.842 0.757; H -2.016 3.915 2.084; H 0.050 3.307 3.758; H 1.195 3.024 2.423; H 0.976 1.791 3.666; H -2.368 1.959 3.950; H -1.570 0.370 3.873; H -2.879 0.745 2.749"}}, {"species": "Hf(OMe)4", "name": "tetramethoxohafnium", "formula": "C4H12HfO4", "spin": "singlet", "starts_relaxed": {"by the learned potential": 32, "by DFT, until clearly higher": 1}, "in_PBE0-D3(BJ)": {"bonds_to_the_centre": [{"ligand": "OMe", "count": 4, "distances_Å": {"Hf–O": 1.915}, "bond_order": 0.96, "relaxed_force_constant_N_per_m": 408, "ligand's_intrinsic_charge_e": -0.39}], "angles_degrees": {"O–Hf–O": [109, 110]}, "centre's_charge_e": {"intrinsic": 1.58, "Bader": 2.69}, "dipole_moment_D": 0.06, "highest_filled_level_eV": -7.51, "orbital_gap_eV": 7.24, "zero_point_energy_kJ_per_mol": 433.2, "entropy_at_298_K_J_per_mol_K": 530, "strongest_harmonic_infrared_bands_[cm⁻¹,km/mol]": [[210, 117], [489, 280], [1229, 2054], [3002, 508], [3067, 325]], "atoms_Å": "Hf 0.000 0.000 0.000; C -1.729 -0.359 2.786; O -1.004 -0.218 1.616; H -2.666 -0.895 2.602; H -1.158 -0.920 3.533; H -1.976 0.620 3.212; C -1.537 -1.519 -2.493; O -0.899 -0.893 -1.437; H -1.780 -0.801 -3.283; H -0.901 -2.298 -2.926; H -2.470 -1.989 -2.163; C 3.018 -1.276 0.395; O 1.749 -0.748 0.228; H 3.200 -2.086 -0.318; H 3.142 -1.680 1.406; H 3.783 -0.508 0.240; C 0.259 3.214 -0.699; O 0.148 1.866 -0.403; H 1.310 3.503 -0.807; H -0.257 3.451 -1.635; H -0.182 3.825 0.096"}}, {"species": "PMe3", "name": "trimethylphosphine", "formula": "C3H9P", "smiles": "CP(C)C", "spin": "singlet"}], "run_times": ["search over shapes, conformers and spins, with the learned potential OrbMol-v2, 3 runs (13 to 34 atoms): 17 to 522 s each on 4 vCPUs (AMD EPYC).", "PBE0-D3(BJ) relaxations and vibrations, in the DFT code (34 atoms): 880 s on 16 vCPUs (AMD EPYC).", "single points in four functionals, with PBE0's charges and bond orders, in the DFT code (34 atoms): 216 s on 16 vCPUs (AMD EPYC).", "PBE0-D3(BJ) relaxations and vibrations, in the DFT code (21 atoms): 184 s on 8 vCPUs (AMD EPYC).", "single points in four functionals, with PBE0's charges and bond orders, in the DFT code (21 atoms): 114 s on 8 vCPUs (AMD EPYC).", "PBE0-D3(BJ) relaxations and vibrations, in the DFT code (13 atoms): 23 s on 4 vCPUs (AMD EPYC).", "single points in four functionals, with PBE0's charges and bond orders, in the DFT code (13 atoms): 56 s on 4 vCPUs (AMD EPYC).", "PBE0 single points without and with spin–orbit coupling, in the DFT code (34 atoms): 37 s on 16 vCPUs (AMD EPYC).", "CCSD(T) in a triple-zeta basis, and MP2 in a quadruple-zeta one, in the DFT code (34 atoms): 95 s on one H100.", "PBE0 single points without and with spin–orbit coupling, in the DFT code (21 atoms): 9 s on 8 vCPUs (AMD EPYC).", "CCSD(T) in a triple-zeta basis, and MP2 in a quadruple-zeta one, in the DFT code (21 atoms): 528 s on 32 vCPUs (AMD EPYC).", "PBE0 single points without and with spin–orbit coupling, in the DFT code (13 atoms): 5 s on 4 vCPUs (AMD EPYC).", "CCSD(T) in a triple-zeta basis, and MP2 in a quadruple-zeta one, in the DFT code (13 atoms): 18 s on 16 vCPUs (AMD EPYC).", "PBE0-D3(BJ) single points of the two unrelaxed fragments, in the DFT code (21 atoms): 43 s on 8 vCPUs (AMD EPYC)."]}